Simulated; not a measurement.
{"formula": "C10H8BrS8", "space_group": "C2/c", "property": "band gap", "method": {"name": "HSE06, without phonons or spin–orbit coupling", "program": "dft", "known_error": "In our tests HSE06 closed several narrow gaps, of up to 0.3 eV, and an optical one of 0.75 eV. A zero can also be false where the real crystal has a lower symmetry."}, "notes": ["The calculation keeps the crystal's symmetry, so it could miss a gap that needs orbitals or charges to order, or atoms to pair."], "caution": "The crystal's structure or ground state is in some doubt; see the notes after the results.", "values": {"band_gap_eV": 0.0}, "structure": {"cell": {"a": 12.638, "b": 10.894, "c": 11.128, "beta": 102.19}, "sites": [["C", "8f", 0.0338, 0.0026, 0.0574], ["C", "8f", 0.1551, 0.0735, 0.2594], ["C", "8f", 0.1591, 0.052, 0.7635], ["C", "8f", 0.1632, 0.4257, 0.5649], ["C", "8f", 0.1928, 0.4556, 0.0105], ["H", "8f", 0.1142, 0.3722, 0.4901], ["H", "8f", 0.1191, 0.4031, 0.975], ["H", "8f", 0.1176, 0.4426, 0.6366], ["H", "8f", 0.2335, 0.4719, 0.9349], ["S", "8f", 0.0761, 0.1399, 0.1285], ["S", "8f", 0.0845, 0.1285, 0.6361], ["S", "8f", 0.2214, 0.1714, 0.3731], ["S", "8f", 0.2248, 0.1481, 0.8791], ["Br", "4e", 0, 0.4126, 0.25]], "relaxed_in": "r²SCAN+rVV10", "starting_structure": "a measured one from the Crystallography Open Database"}, "ground_state": {"method": "r²SCAN+rVV10", "program": "dft", "energy_above_hull_meV_per_atom": 196, "band_gap_eV": 0.0, "magnetic_order": "none"}, "notes_on_the_results": {"notes": ["The valence and conduction bands overlap, by at least 0.09 eV.", "The remaining notes are on the crystal's structure and ground state.", "The ground state's bands, in r²SCAN+rVV10, touch or overlap only slightly, and that functional can close a real gap."]}, "run_times": {"this_property": ["HSE06 single point with band energies (54 atoms, 18 k-points, bands at 9 k-points): 27 s on 32 vCPUs (AMD EPYC)."]}}